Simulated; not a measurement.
{"formula": "Tl2Hg2PdCl8", "space_group": "C2/m", "property": "electric field gradients and quadrupole couplings", "method": {"name": "r²SCAN+rVV10", "program": "dft", "known_error": "These runs use's own PAW data, which differ from the ground state's."}, "notes": ["The gradients are for atoms at rest. Vzz is the tensor's principal value of largest size. A coupling is the size of eQVzz/h, for the isotope's tabulated quadrupole moment Q (Stone, IAEA, INDC(NDS)-0833, 2021). A site's number counts its element's sites in the structure's order.", "Spin–orbit coupling is left out, which can move the gradients at and beside Tl and Hg. In our tests it moved some heavy elements' by next to nothing, and Bi's in Bi₂Se₃ by over half.", "We haven't compared a gradient at Tl and Hg with measurement, so the known error doesn't cover it.", "The remaining notes are on the crystal's structure and ground state.", "In our tests on compounds of Rh, Ir, Pd, Pt or Au with oxygen or a halogen, the gap in r²SCAN+rVV10 was typically 30 to 50% narrower than HSE06's, which may itself be too wide."], "values": {"sites": {"Tl": {"Vzz_1e21_V_per_m2": -4.27, "asymmetry": 0.13}, "Hg": {"Vzz_1e21_V_per_m2": -50.9, "asymmetry": 0.29, "Vzz_axis": "towards a neighbouring Cl", "isotope": "201Hg", "quadrupole_coupling_size_MHz": 477, "highest_NQR_line_MHz": 242}, "Pd": {"Vzz_1e21_V_per_m2": null}, "Cl1": {"Vzz_1e21_V_per_m2": 20.4, "asymmetry": 0.08, "isotope": "35Cl", "quadrupole_coupling_size_MHz": 40.3, "highest_NQR_line_MHz": 20.2}, "Cl2": {"Vzz_1e21_V_per_m2": 21.4, "asymmetry": 0.13, "isotope": "35Cl", "quadrupole_coupling_size_MHz": 42.2, "highest_NQR_line_MHz": 21.2}, "Cl3": {"Vzz_1e21_V_per_m2": 14.9, "asymmetry": 0.27, "isotope": "35Cl", "quadrupole_coupling_size_MHz": 29.4, "highest_NQR_line_MHz": 14.9}}}, "structure": {"cell": {"a": 11.287, "b": 6.633, "c": 9.571, "beta": 108.74}, "sites": [["Tl", "4i", 0.3983, 0, 0.1663], ["Hg", "4i", 0.134, 0, 0.4029], ["Pd", "2a", 0, 0, 0], ["Cl", "4i", 0.0849, 0, 0.6959], ["Cl", "4i", 0.3517, 0, 0.5068], ["Cl", "8j", 0.138, 0.2431, 0.1305]], "relaxed_in": "r²SCAN+rVV10", "starting_structure": "a measured one from the Crystallography Open Database"}, "ground_state": {"method": "r²SCAN+rVV10", "program": "dft", "energy_above_hull_meV_per_atom": 0, "magnetic_order": "none"}, "notes_on_the_results": {"notes": ["In 10²¹ V/m², Vzz comes out as −19.8 (asymmetry 0.02) at Pd. That isn't given as a value, since it's what is left of large parts that cancel, on which our codes have disagreed."]}, "run_times": {"this_property": ["r²SCAN+rVV10 single point with electric field gradients (13 atoms, 120 k-points): 23 s on 4 vCPUs (Intel Xeon)."]}}